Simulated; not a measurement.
{"formula": "Sr3PbSe4", "space_group": "Pmmm", "property": "refractive index and optical absorption", "method": {"name": "r²SCAN+rVV10 by independent particles, moved to HSE06's gap, without excitons, local fields, phonons or spin–orbit coupling", "program": "dft", "known_error": "In our tests on 54 crystals with direct gaps over 1.2 eV, it missed the refractive index measured below the gap by 3% on average, while Abbe numbers were about a quarter too high, and absorption near the edge was often only half the measured."}, "notes": ["If p, d or f levels of Pb form a band edge, spin–orbit coupling mixes them, which can shrink the spread between polarisations.", "The onsets share the error of HSE06's gap. In our tests on 56 compounds of Tl, Pb or Bi, HSE06 without spin–orbit coupling missed the measured gap by 0.5 eV on average, and was usually too wide.", "Coordinates of k are in the reciprocal axes of the conventional cell.", "The remaining notes are on the crystal's structure and ground state.", "The gap in r²SCAN+rVV10 is typically 20 to 30% too narrow, by our tests.", "With spin–orbit coupling a gap in r²SCAN+rVV10 is usually too narrow, so it needn't be nearer the real one than the gap without."], "caution": "Some of these results are doubtful; see the notes after them.", "values": {"refractive_index_at_long_wavelengths": 2.53, "electronic_permittivity": 6.42, "refractive_index_at_589_nm": 2.83, "refractive_index_at_589_nm_by_polarisation": {"along a": 2.68, "along b": 3.13, "along c": 2.65}, "birefringence_at_long_wavelengths": 0.189, "birefringence_at_589_nm": 0.479, "abbe_number": null, "onset_of_direct_absorption_at_1_per_μm_eV": 2.62, "onset_above_band_gap_eV": 0.12, "onset_of_direct_absorption_at_10_per_μm_eV": 2.67, "direct_absorption_at_589_nm_per_μm": 0, "efficiency_of_an_ideal_solar_cell_0.5_μm_thick_by_direct_absorption_percent": 9.7}, "structure": {"cell": {"a": 4.399, "b": 6.213, "c": 8.809}, "sites": [["Sr", "1a", 0, 0, 0], ["Sr", "2t", 0.5, 0.5, 0.2516], ["Pb", "1c", 0, 0, 0.5], ["Se", "1e", 0, 0.5, 0], ["Se", "1g", 0, 0.5, 0.5], ["Se", "2s", 0.5, 0, 0.2503]], "relaxed_in": "r²SCAN+rVV10", "starting_structure": "a guess, made by putting other elements into another crystal's structure, and relaxing or resizing it with learned potentials"}, "ground_state": {"method": "r²SCAN+rVV10", "program": "dft", "energy_above_hull_meV_per_atom": 6, "magnetic_order": "none"}, "notes_on_the_results": {"notes": ["Every transition is moved up by 0.26 eV, which makes the least direct gap 2.62 eV, as in HSE06. The band gap in HSE06 is 2.50 eV, and without phonons nothing is absorbed between the two.", "The transition across r²SCAN+rVV10's least direct gap, at the zone-boundary point k = (0.5, 0.5, 0), is allowed: its Kane energy 2|p|²/m is 7.98 eV, as a mean over polarisations (0.00 along a, 24 along b and 0.00 along c).", "Some polarisation reaches 1 per μm at 2.62 eV, and at 3.25 eV all of them do, a spread of 0.63 eV. By axis, it is first reached at 3.25 eV along a, 2.62 eV along b and 2.91 eV along c.", "Up to 10 eV, the mean ε₂, smoothed by 0.1 eV, has peaks of 5.7 at 2.9 eV and 11 at 4.7 eV.", "The mean index rises by 0.4851 from 656 to 486 nm, for an Abbe number of 3.8, which doesn't count, since the crystal absorbs at or near those wavelengths.", "Sunlight (AM1.5G) offers 6.2 mA/cm² above the band gap of 2.50 eV, of which a film 500 nm thick on a mirror, with no reflection at its front, absorbs 4.8 by direct transitions. With only the radiative loss of a perfect absorber with that gap, a film's efficiency would be 9.7%.", "Spin–orbit coupling, which is left out, narrows the least direct gap by 0.64 eV, and may move the onsets by as much. The absorption at 589 nm could then be much stronger. A solar cell's efficiency could be far from this one."]}, "run_times": {"this_property": ["HSE06 single point with band energies (8 atoms, 54 k-points, bands at 7 k-points): 25 s on 16 vCPUs (Intel Xeon).", "r²SCAN+rVV10 single point with independent-particle optics (8 atoms, 80 k-points, 40-point k-mesh for the optics, 112 bands, k·p interpolation between the k-points): 91 s on 4 vCPUs (Intel Xeon).", "r²SCAN+rVV10 single point with independent-particle optics (8 atoms, 80 k-points, 1 k-point for the optics, 31 empty bands): 31 s on 4 vCPUs (Intel Xeon).", "Together these used 15 vCPU-minutes."]}}